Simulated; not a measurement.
{"formula": "ZnB4O7", "space_group": "Cmcm", "property": "surface energy and band edges", "of": {"face": "(1 1 0)", "termination": "BO, with 3 O at 0.64 Å beneath it as cut"}, "method": {"name": "r²SCAN on a slab, with HSE06 for the band edges that are marked so", "program": "dft", "known_error": "In our tests on ten faces, ionisation energies were on average 0.4 eV off in HSE06 and 0.8 in r²SCAN, and up to 1.1 and 1.7 too low (MgO), and seven faces' affinities 0.3 and 0.4 eV off on average, and up to 0.9 and 1.2; the surface energy is untested."}, "notes": ["The band edges are the crystal's own, and leave out the face's states in the gap.", "The cut breaks 6.1 B–O (1.56 Å) and 6.1 Zn–O (2.02 Å) bonds per nm², for the two new faces together.", "The slab is bare and stoichiometric. A learned potential (PET-OMat) chose its cut and starting positions, from which r²SCAN relaxed it, with its middle held. A reconstruction may have been missed.", "The remaining notes are on the crystal's structure and ground state.", "A real form can lie above another if it is made at high pressure or temperature. DFT can also misrank two forms, as r²SCAN puts rutile above anatase, and hcp Co above bcc.", "The gap in r²SCAN is typically 20 to 30% too narrow, by our tests."], "caution": "Some of these results are doubtful; see the notes after them.", "structure": {"cell": {"a": 10.813, "b": 6.482, "c": 5.163}, "sites": [["Zn", "4c", 0, 0.2335, 0.25], ["B", "8e", 0.2977, 0, 0], ["B", "8g", 0.1174, 0.8079, 0.25], ["O", "4c", 0, 0.9218, 0.25], ["O", "8g", 0.2202, 0.976, 0.25], ["O", "16h", 0.1279, 0.317, 0.5219]], "relaxed_in": "r²SCAN", "starting_structure": "a calculated one from the Materials Project", "slab": {"atoms": 72, "thickness_A": 16.7, "surface_cell": {"a": 5.16, "b": 6.3, "gamma": 90.0}}}, "values": {"surface_energy_J_per_m2": 0.63, "ionisation_energy_eV": 7.44, "electron_affinity_eV": 1.08, "ionisation_energy_hse06_eV": 8.32, "electron_affinity_hse06_eV": 0.58, "gap_at_face_eV": 5.13, "empty_surface_states_below_conduction_bottom_eV": 1.23, "tensile_surface_stress_averaged_over_directions_N_per_m": 1.2, "outer_atoms_move_out_from_slab_middle_A": {"O": -0.04, "B": -0.33}}, "ground_state": {"method": "r²SCAN", "program": "dft", "energy_above_hull_meV_per_atom": 22, "magnetic_order": "none"}, "notes_on_the_results": {"notes": ["The gap is wider than any in our tests, so the band edges may be off by more than in those.", "The remaining notes are on the crystal's structure and ground state.", "The crystal lies 22 meV per atom above another structure of this formula, one from the Materials Project in space group Pbca."]}, "run_times": {"this_property": ["The learned potential PET-OMat, first guess at the structure, which DFT may not use (24 atoms): 8 s on 4 vCPUs (Intel Xeon).", "The learned potential PET-OMat, screening and relaxations of candidate slabs, 4 runs: from 1.7 min (at most 128 atoms, 1 face) to 11 min (at most 128 atoms, 13 faces) on 16 vCPUs, summing to 18 min.", "r²SCAN relaxation in a fixed cell, 6 runs (cell with vacuum): from 14 s (48 atoms, 12 k-points, 6 steps) to 59 s (96 atoms, 8 k-points, 8 steps) on 16 vCPUs (AMD EPYC), summing to 3.0 min.", "r²SCAN single point, 6 runs (cell with vacuum): from 11 s (48 atoms, 16 k-points) to 69 s (144 atoms, 8 k-points) on 16 vCPUs (AMD EPYC), summing to 2.7 min.", "r²SCAN single point, 6 runs: from 11 s (24 atoms, 80 k-points) to 32 s (48 atoms, 16 k-points, cell with vacuum) on 4 vCPUs (AMD EPYC), summing to 1.7 min.", "r²SCAN single point with band energies, 3 runs (cell with vacuum): from 34 s (72 atoms, 16 k-points, bands at 22 k-points) to 93 s (144 atoms, 8 k-points, bands at 18 k-points) on 16 vCPUs (AMD EPYC), summing to 2.8 min.", "r²SCAN single point with band energies, 2 runs (24 atoms, bands at 1 k-point): 5 s (36 k-points) and 6 s (48 k-points) on 4 vCPUs (AMD EPYC).", "HSE06 single point with band energies (24 atoms, 36 k-points, bands at 3 k-points): 15 s on 16 vCPUs (AMD EPYC).", "HSE06 single point, 3 runs (6 k-points, cell with vacuum): from 2.4 min (48 atoms) to 21 min (96 atoms) on 16 vCPUs (AMD EPYC), summing to 26 min.", "Together these used 14 vCPU-hours.", "These runs were for 3 cuts of its faces together."]}}